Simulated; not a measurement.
{"formula": "AgCuHgSiSe4", "space_group": "I-4", "property": "effective masses", "method": {"name": "r²SCAN without spin–orbit coupling or phonons, as the bare bands' conductivity masses, averaged over each edge's carriers at 300 K", "program": "The DFT code and BoltzTraP2 26.3.1"}, "notes": ["A carrier's mass is the harmonic mean over directions.", "The distance to the next band is the least at one k-point, among the states within 0.1 eV of the edge.", "A density-of-states mass gives the effective density of states at 300 K, and can lie under the conductivity mass where a band isn't parabolic.", "Spin–orbit coupling on its heavy atoms can change the masses markedly.", "Spin–orbit coupling splits a degenerate valence top, and can make the holes' density-of-states mass lighter.", "The remaining notes are on the crystal's structure and ground state.", "The ground state's two gaps alone don't show whether spin–orbit coupling has inverted the bands.", "r²SCAN puts Cu's and Ag's filled d levels too high, so such a compound's gap is typically 0.6 to 1.1 eV too narrow, and can close."], "caution": "Some of these results are doubtful; see the notes after them.", "values": {"electron_mass_mₑ": 0.069, "electron_masses_by_direction_mₑ": {"in the ab plane": 0.063, "along c": 0.086}, "electron_density_of_states_mass_mₑ": 0.057, "effective_density_of_conduction_states_at_300_K_per_cm3": 3.4e+17, "conduction_bottom_at": "Γ", "distance_to_the_next_conduction_band_eV": 2.04, "hole_mass_mₑ": 0.81, "hole_masses_by_direction_mₑ": {"in the ab plane": 0.87, "along c": 0.72}, "hole_density_of_states_mass_mₑ": 1.6, "effective_density_of_valence_states_at_300_K_per_cm3": 5.2e+19, "valence_top_at": "Γ", "distance_to_the_next_valence_band_eV": 0.0}, "structure": {"cell": {"a": 5.863, "c": 11.213}, "sites": [["Ag", "2a", 0, 0, 0], ["Cu", "2b", 0, 0, 0.5], ["Hg", "2c", 0, 0.5, 0.25], ["Si", "2d", 0, 0.5, 0.75], ["Se", "8g", 0.2034, 0.2641, 0.625]], "relaxed_in": "r²SCAN", "starting_structure": "a calculated one from the Open Quantum Materials Database"}, "ground_state": {"method": "r²SCAN", "program": "dft", "energy_above_hull_meV_per_atom": 8, "magnetic_order": "none"}, "notes_on_the_results": {"notes": ["Two bands meet at the valence top.", "The gap of these bands, 0.17 eV, is well under HSE06's with spin–orbit coupling, 0.78, so a light band's mass is probably too light."], "on_the_method": {"known_error": "These bands' gap is far from HSE06's, which our tests don't cover, and a light band's mass can then be off by a factor of two or more."}}, "run_times": {"this_property": ["r²SCAN single point with band energies (8 atoms, 128 k-points, bands at 39 k-points): 16 s on 4 vCPUs (AMD EPYC).", "r²SCAN single point with band energies, 5 runs (8 atoms, 128 k-points): from 24 s (bands at 257 k-points) to 56 s (bands at 320 k-points) on 16 vCPUs (Intel Xeon), summing to 3.2 min.", "BoltzTraP2, band interpolation and Boltzmann transport (8 atoms, 4 bands, 788 irreducible k-points): 24 s on 4 vCPUs (AMD EPYC).", "Together these used 55 vCPU-minutes."]}}